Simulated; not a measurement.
{"formula": "KHf2(AsO4)3", "space_group": "R-3c", "property": "electric field gradients and quadrupole couplings", "method": {"name": "r²SCAN", "program": "dft", "known_error": "In our tests on 74 crystals, 83 quadrupole couplings of various elements lay typically 10% from the measured ones, and within 25% four times in five, though small ones can be far off."}, "notes": ["The gradients are for atoms at rest. Vzz is the tensor's principal value of largest size. A coupling is the size of eQVzz/h, for the isotope's tabulated quadrupole moment Q (Stone, IAEA, INDC(NDS)-0833, 2021). A site's number counts its element's sites in the structure's order.", "Spin–orbit coupling is left out, which can move the gradients at and beside Hf. In our tests it moved some heavy elements' by next to nothing, and Bi's in Bi₂Se₃ by over half.", "The remaining notes are on the crystal's structure and ground state.", "The gap in r²SCAN is typically 20 to 30% too narrow, by our tests."], "caution": "Some of these results are doubtful; see the notes after them.", "structure": {"cell": {"a": 9.08, "c": 24.404}, "sites": [["K", "6b", 0, 0, 0], ["Hf", "12c", 0, 0, 0.1473], ["As", "18e", 0.2846, 0, 0.25], ["O", "36f", 0.0282, 0.1906, 0.9058], ["O", "36f", 0.0438, 0.2048, 0.1945]], "relaxed_in": "r²SCAN", "starting_structure": "a calculated one from the Materials Cloud three-dimensional crystals database, as copied in the data set Massive Atomic Diversity"}, "values": {"sites": {"K": {"Vzz_1e21_V_per_m2": -3.15, "asymmetry": 0.0, "isotope": "39K", "quadrupole_coupling_size_MHz": 4.59, "highest_NQR_line_MHz": 2.3}, "Hf": {"Vzz_1e21_V_per_m2": -3.02, "asymmetry": 0.0, "isotope": "177Hf", "quadrupole_coupling_size_MHz": 246, "highest_NQR_line_MHz": 52.8}, "As": {"Vzz_1e21_V_per_m2": 0.62, "asymmetry": 0.86, "Vzz_axis": "at 40° to its shortest bond (to O)", "isotope": "75As", "quadrupole_coupling_size_MHz": 4.69, "highest_NQR_line_MHz": 2.62}, "O1": {"Vzz_1e21_V_per_m2": 13.0, "asymmetry": 0.11, "isotope": "17O", "quadrupole_coupling_size_MHz": 8.07, "highest_NQR_line_MHz": 2.41}, "O2": {"Vzz_1e21_V_per_m2": 12.9, "asymmetry": 0.05, "isotope": "17O", "quadrupole_coupling_size_MHz": 8.0, "highest_NQR_line_MHz": 2.4}}}, "ground_state": {"method": "r²SCAN", "program": "dft", "energy_above_hull_meV_per_atom": 0, "magnetic_order": "none"}, "notes_on_the_results": {"notes": ["By Löwdin's projections, As's p orbital along the axis of Vzz holds 0.64 electrons, and the two across it 0.65 each on average. These counts move charge from anions to cations, so they compare only between sites with like neighbours, and to about 0.03 electron. In our tests an imbalance of under 0.2 electron followed the gradient poorly.", "Where the asymmetry is near 1, Vzz's sign and axis say little."]}, "run_times": {"this_property": ["r²SCAN single point with electric field gradients (36 atoms, 4×4×4 k-mesh): 15 s on 16 vCPUs (AMD EPYC).", "r²SCAN single point (36 atoms, 4×4×4 k-mesh): 17 s on 16 vCPUs (AMD EPYC).", "Together these used 8.5 vCPU-minutes."]}}